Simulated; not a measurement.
{"formula": "NbRu6Al5", "space_group": "Immm", "property": "phonon-limited electrical resistivity", "method": {"name": "Harmonic phonons and their coupling to the electrons by linear response in r²SCAN, without spin–orbit coupling, and then the Boltzmann equation, whose result our own script scales to the converged plasma energy", "program": "dft", "known_error": "In our tests it gave 0.35 to 1.6 times the measured resistivities of 37 compounds, and typically 0.85 times."}, "notes": ["The mesh of phonons stands for a supercell 13 Å wide. The electrons' smearing of 0.4 eV, with which the phonons were calculated, can hide a weak charge-density wave. For the sums over the Fermi surface, the phonons and their coupling were interpolated onto a much denser mesh.", "The resistivity that is given without an axis is the inverse of the conductivity's mean over directions, the mean free path is a mean too, and the plasma energy a root mean square.", "In our tests on 20 superconductors, λ in r²SCAN was typically 1.5 times the value inferred from experiment."], "caution": "Some of these results are doubtful; see the notes after them.", "values": {"resistivity_300K_microohm_cm": 19, "resistivity_by_axis_300K_microohm_cm": {"a": 17, "b": 17, "c": 28}, "resistivity_rise_300K_percent_per_K": 0.38, "resistivity_77K_microohm_cm": 2.3, "resistivity_of_8nm_wire_along_best_of_three_axes_300K_microohm_cm": 25, "current_weighted_mean_free_path_300K_nm": 7.4, "drude_lifetime_300K_fs": 15, "electronic_thermal_conductivity_by_wiedemann_franz_300K_W_per_m_K": 38, "plasma_energy_eV": 4.2, "plasma_energy_by_axis_eV": {"a": 4.6, "b": 4.4, "c": 3.5}, "root_mean_square_fermi_speed_1e6_m_per_s": 0.38, "states_of_both_spins_at_fermi_level_per_eV_per_atom": 0.65, "electron_phonon_coupling_lambda": 0.29, "transport_electron_phonon_coupling": 0.3, "phonon_energy_below_which_half_of_the_transport_coupling_lies_meV": 21, "phonon_energy_below_which_half_of_the_resistivity_at_77K_lies_meV": 19}, "structure": {"cell": {"a": 4.27, "b": 6.033, "c": 12.765}, "sites": [["Nb", "2a", 0, 0, 0], ["Ru", "4h", 0, 0.2425, 0.5], ["Ru", "8l", 0, 0.2537, 0.1686], ["Al", "2d", 0.5, 0, 0.5], ["Al", "4i", 0, 0, 0.3318], ["Al", "4j", 0.5, 0, 0.1648]], "relaxed_in": "r²SCAN", "starting_structure": "a calculated one from the Alexandria database"}, "ground_state": {"method": "r²SCAN", "program": "dft", "energy_above_hull_meV_per_atom": 0, "magnetic_order": "none"}, "notes_on_the_results": {"notes": ["In μΩ cm, the resistivity is 1207 times the transport coupling, λ_tr, over the square of the plasma energy in eV, times 0.93 for how fully 300 K excites the phonons, and times 1.00 for the rest: the current favours the states that scatter least, and the bands change within kT of the Fermi level. The rise with temperature and the value at 77 K are by Ziman's formula, which at 77 K lay 10 to 80% above the full Boltzmann equation in our tests.", "The wire is a square one along b, the best of three directions at right angles, whose walls scatter every electron diffusely. Wires in other directions may differ: in our two tests on cubic metals, they gave up to 7% more in NiAl, and about twice as much in ReO₃.", "The mean free path isn't scaled to the converged plasma energy, and its convergence with the mesh for the Fermi surface wasn't checked. With an eighth of the points on the mesh for the Fermi surface, the resistivity comes out within 1%, and the wire's differs by under 1%. The full mesh's density of states is within 3% of the converged one. The phonons' own mesh wasn't refined. The phonons were calculated directly at none of the wavevectors that would double the primitive cell, so an instability there could be missed."]}, "run_times": {"this_property": ["r²SCAN single point, 2 runs (12 atoms): 7 s (72 k-points) and 11 s (540 k-points) on 4 vCPUs.", "r²SCAN relaxation (12 atoms, 240 k-points, 2 steps): 8 s on 4 vCPUs (AMD EPYC 9R45).", "r²SCAN DFPT electron–phonon coupling with its ground state, Boltzmann resistivity and Eliashberg equations (12 atoms, 243 k-points, 9-point q-mesh, 4,608-point fine k- and q-mesh): 58 min on 60 vCPUs (Intel Xeon).", "Together these used 58 vCPU-hours."]}}